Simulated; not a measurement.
{"formula": "Hf2FeIr2CuGa2", "space_group": "P-4m2", "property": "Bader charges", "method": {"name": "r²SCAN, with Bader's analysis of the density", "program": "our DFT code", "known_error": "In our tests on over 100 crystals, our DFT code's and VASP's mean charges of an element differed by 0.01 e in the median, and by about 0.3 e at most, in perchlorates, where our DFT code's match a calculation with all the electrons."}, "notes": ["Sites are numbered by element in the order of the structure's list, and are given only where an element's atoms differ by 0.05 e or more.", "A Bader charge is not an oxidation state: in a salt it's usually smaller, and in an alloy it also counts how the atoms share the space.", "Our own script averages the atoms' charges, and gives any maximum of the density on a bond between two like atoms of a non-metal or metalloid to those atoms.", "Electrons between the atoms, as in an electride, count as an atom's unless the density has a maximum there.", "The values leave out spin–orbit coupling.", "The remaining notes are on the crystal's structure and ground state.", "r²SCAN puts the magnetic metals Cr, Fe and Co too low in energy beside many of their compounds, so one that has been made can seem unstable, most of all where that element is among its competing phases.", "r²SCAN can give a metal moments that are too large, or that the real one lacks, and can choose the wrong order."], "structure": {"cell": {"a": 4.394, "c": 6.267}, "sites": [["Hf", "2g", 0, 0.5, 0.2481], ["Fe", "1a", 0, 0, 0], ["Ir", "1b", 0.5, 0.5, 0], ["Ir", "1d", 0, 0, 0.5], ["Cu", "1c", 0.5, 0.5, 0.5], ["Ga", "2g", 0, 0.5, 0.755]], "relaxed_in": "r²SCAN", "starting_structure": "a calculated one from the Open Quantum Materials Database"}, "values": {"mean_charges_e": {"Hf": 1.64, "Fe": -0.07, "Ir": -1.75, "Cu": -0.24, "Ga": 0.27}, "charges_of_unlike_sites_e": {"Ir1": -1.79, "Ir2": -1.71}, "mean_basin_volumes_Å3": {"Hf": 12.4, "Fe": 13.0, "Ir": 21.9, "Cu": 13.2, "Ga": 13.1}}, "ground_state": {"method": "r²SCAN", "program": "our DFT code", "energy_above_hull_meV_per_atom": 117, "magnetic_order": "antiferromagnetic"}, "run_times": {"this_property": ["Our DFT code, r²SCAN single point with Bader charges (16 atoms, 400 k-points, spin-polarised): 74 s on 16 vCPUs (Intel Xeon)."]}}